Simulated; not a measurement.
{"formula": "Bi2MgO4", "space_group": "C2/m", "property": "doping limits", "method": {"name": "r²SCAN supercells of the charged native defects, at one k-point, corrected for their size, and set against HSE06's band edges", "program": "VASP 6.6.1, with our DFT code for the band edges and the permittivity, and pydefect 0.10.1 for the correction", "known_error": "Where two crystals' limits differed by 0.75 eV or more, the one with the lower value had reached the higher measured carrier density in 26 of 26 p-type pairs, mostly against three oxides, and 36 of 47 n-type ones, and in wide gaps the limits can be too hopeful by 0.7 eV or more."}, "notes": ["The limits are from vacancies of Bi, Mg and O; interstitial Bi, Mg and O; the antisites O on Mg, O on Bi, Mg on O, Bi on O, Bi on Mg and Mg on Bi. Net charges are in brackets, with any spin. With its electrons paired, each is taken at its usual charges, or, if it has none, at growing charges of both signs, up to one that is too great for it, and beyond 4 only as far as its ions' full charges lead. Unpaired electrons are tried where one of those states has a level for them. A listed state needn't be the defect's stable one anywhere in the gap, and at a high charge may include carriers that the host traps beside it. The supercell has 56 atoms, and its images lie 9.5 Å apart. There, at one mean-value k-point, away from Γ, VASP relaxed 91 defect structures with PBEsol, and then, with r²SCAN, each defect's best at each charge that it held. A relaxation stops, often at its first step in the second functional, once it is predicted to gain under 4 meV more in the first or 8 meV in the second, and that gain is counted. One that runs out of steps may have up to 50 meV left. The size correction (after Kumagai and Oba) uses a static permittivity of 8 to 42 by axis.", "A limit is the Fermi level at which the first of these native defects costs nothing, and says nothing of whether a dopant dissolves or is shallow."], "caution": "Some of these results are doubtful; see the notes after them.", "structure": {"cell": {"a": 10.306, "b": 3.365, "c": 6.701, "beta": 115.17}, "sites": [["Bi", "4i", 0.2051, 0, 0.2265], ["Mg", "2c", 0, 0, 0.5], ["O", "4i", 0.1679, 0, 0.8056], ["O", "4i", 0.3779, 0, 0.5502]], "relaxed_in": "r²SCAN", "starting_structure": "a calculated one from the Materials Project"}, "values": {"host_band_gap_eV": 3.23, "p_type_limit_above_valence_band_eV": 1.11, "n_type_limit_below_conduction_band_eV": 0.54, "growth_for_these_limits": "the best for each doping"}, "ground_state": {"method": "r²SCAN", "program": "our DFT code", "energy_above_hull_meV_per_atom": 49, "magnetic_order": "none"}, "notes_on_the_results": {"notes": ["Aligned by the mean electrostatic potential, HSE06's valence-band top lies 0.50 eV below r²SCAN's, and its conduction-band bottom 0.21 eV above r²SCAN's, whose gap is 2.53 eV with the supercell's settings. These values leave out spin–orbit coupling, which narrows the ground state's gap by 0.08 eV. The chemical potentials are bounded by the crystal's competing phases, calculated in our DFT code with r²SCAN at 0 K, and by O₂ at 1000 K and 1 bar, with free energies from CODATA and the NIST-JANAF tables. Any lower form of its own formula is ignored. These energies put the crystal 49 meV per atom above its competing phases of other formulas, so it is taken as level with them, which narrows the chemical potentials' range or fixes them.", "p-type limit: 1.11 eV, counted from the valence-band top into the gap. With the Fermi level there, Bi on Mg (3+) costs nothing. This is with chemical potentials, counted from the elements at 0 K, of −1.56 eV for Bi, −4.85 eV for Mg and −1.10 eV for O, in equilibrium with O₂ gas at 1000 K and 1 bar, solid Bi₂O₃ from the Materials Project and solid MgO from the Materials Project.", "In that growth, with the Fermi level at the valence-band top, the formation energies, in the order in which the donors would pin it, are −3.33 eV for Bi on Mg (3+), −2.09 eV for the O vacancy (2+), −1.90 eV for Bi on Mg (2+, spin 1/2), −0.81 eV for Bi on Mg (+), −3.50 eV for Bi on O (5+), −2.71 eV for Mg on O (4+), −1.57 eV for interstitial Bi (3+), −1.75 eV for interstitial Bi (5+), −1.20 eV for interstitial Bi (4+, spin 1/2), −0.97 eV for Bi on O (4+, spin 1/2), −0.31 eV for interstitial Mg (2+), −0.37 eV for Mg on O (3+, spin 1/2), 0.37 eV for Bi on O (3+), 1.36 eV for interstitial Bi (2+, spin 1/2), 0.69 eV for the O vacancy (+, spin 1/2), 2.36 eV for Bi on O (2+, spin 1/2), 2.42 eV for Mg on O (2+), 4.48 eV for O on Mg (2+), 2.40 eV for interstitial Mg (+, spin 1/2), 3.77 eV for O on Mg (+, spin 1/2), 4.54 eV for O on Bi (+), 5.25 eV for Mg on O (+, spin 1/2) and 5.32 eV for Bi on O (+). Where a defect costs more at a greater charge, by these energies it never takes that charge with the Fermi level in the gap. For O on Mg (4+) there is only a rough estimate from PBEsol, by which it would pin the Fermi level later. Bi on Mg (3+) has 6 O at 2.09 to 2.15 Å, where Mg had 6 O at 2.04 to 2.21 Å.", "n-type limit: 0.54 eV, counted from the conduction-band bottom into the gap. With the Fermi level there, the Mg vacancy (2−) costs nothing. This is with chemical potentials, counted from the elements at 0 K, of 0.00 eV for Bi, −3.81 eV for Mg and −2.14 eV for O, in equilibrium with elemental Bi, solid Bi₂O₃ from the Materials Project and solid MgO from the Materials Project.", "In that growth, with the Fermi level at the conduction-band bottom, the formation energies, in the order in which the acceptors would pin it, are −1.07 eV for the Mg vacancy (2−), −1.10 eV for the Bi vacancy (3−), −1.21 eV for O on Mg (4−), −0.43 eV for interstitial O (2−), −0.99 eV for O on Bi (5−), 0.51 eV for O on Mg (3−, spin 1/2), 0.19 eV for Mg on Bi (−), 0.80 eV for O on Bi (4−, spin 1/2), 1.37 eV for O on Bi (3−), 1.20 eV for the Bi vacancy (2−, spin 1/2), 4.93 eV for Mg on O (5−, spin 1/2), 4.93 eV for Mg on O (4−), 2.51 eV for O on Mg (2−), 1.46 eV for interstitial O (−, spin 1/2), 4.49 eV for Bi on O (3−), 3.41 eV for O on Bi (2−, spin 1/2), 3.83 eV for Mg on O (2−), 4.81 eV for Bi on O (2−, spin 1/2), 4.27 eV for Mg on O (−, spin 1/2), 4.45 eV for O on Mg (−, spin 1/2), 4.50 eV for Bi on O (−) and 5.43 eV for O on Bi (−). Where a defect costs more at a greater charge, by these energies it never takes that charge with the Fermi level in the gap. For a lower form of Bi on O (3−) there is only a rough estimate from PBEsol, by which it would pin the Fermi level later. Around the Mg vacancy (2−), its 6 nearest O (at first 2.04 to 2.21 Å away) move about 0.2 Å outwards.", "HSE06 often falls short in a gap this wide. DD-RSH-CAM, a hybrid whose exact exchange follows the crystal's screening in r²SCAN, puts the band edges 4.1 eV apart, by our DFT code and without spin–orbit coupling. In oxides that is often 0.5 eV or more too wide. With its edges in place of HSE06's, the same defects would give a p-type limit of 1.65 eV and an n-type limit of 0.83 eV. In our tests on four oxides and nitrides, published n-type limits lay within about 0.2 eV of DD-RSH-CAM's, and three p-type ones between the two hybrids'.", "O on Bi (3+) and O on Bi (2+) are left out, since each doesn't hold that charge here, and takes electrons from the valence band or from distant atoms. Mg on O (3−) is left out, since it doesn't hold that charge here, and gives electrons to the conduction band or to distant atoms. Whether a defect holds a charge was tested only in PBEsol or r²SCAN, so a state that is left out might be held with the Fermi level between r²SCAN's band edge and HSE06's. A hole or an electron in a wide orbital that is made of a band's own states is taken to move with that band's edge from r²SCAN to HSE06. The formation energies above include that change, which is 0.50 eV for interstitial Bi (4+, spin 1/2), 0.99 eV for O on Mg (2+) and 0.21 eV for Bi on O (2−, spin 1/2).", "The remaining notes are on the crystal's structure and ground state.", "The crystal's relaxation began in space group C2/m with 14 atoms in the primitive cell, and ended within 0.03 Å of a smaller cell in that group.", "Another structure of this formula, one built by analogy with a form of MgSb₂O₄, in space group P4_2/mbc, lies 39 meV per atom below the crystal.", "Without spin–orbit coupling, a wide gap in r²SCAN of an oxide of Bi is typically within about 10% of the measured edge of absorption."]}, "run_times": {"this_property": ["Our DFT code, r²SCAN single point, 2 runs (7 atoms): 7 s (108 k-points) and 19 s (450 k-points) on 4 vCPUs.", "Our DFT code, HSE06 single point with band energies (7 atoms, 108 k-points, bands at 3 k-points): 45 s on 16 vCPUs (Intel Xeon).", "Our DFT code, r²SCAN single point with band energies (7 atoms, 225 k-points, bands at 4 k-points): 9 s on 4 vCPUs (Intel Xeon Platinum 8488C).", "Our DFT code, r²SCAN DFPT Γ-point phonons, permittivity and Born charges with their ground state (7 atoms, 108 k-points, further k-points of its own for the field's response): 13 s on 16 vCPUs (AMD EPYC).", "pydefect, finite-size charge corrections, 137 runs: 2 to 5 s each on 4 vCPUs, summing to 5.8 min.", "Our DFT code, r²SCAN DFPT permittivity and Born charges with their ground state (7 atoms, 108 k-points, further k-points of its own for the field's response): 9 s on 16 vCPUs (AMD EPYC).", "Our DFT code, RPA@r²SCAN dielectric matrix at one q-point with its ground state (7 atoms, 9 k-points, 944 empty bands, 150 eV screening cutoff): 10 s on 16 vCPUs (AMD EPYC).", "Our DFT code, DD-RSH-CAM single point (7 atoms, 108 k-points): 39 s on 16 vCPUs (AMD EPYC).", "Our DFT code, DD-RSH-CAM's screened stand-in single point with band energies (7 atoms, 108 k-points, bands at 3 k-points): 37 s on 16 vCPUs (Intel Xeon).", "Its runs, timed or not, include those on the perfect crystal, and any on an element, but not those behind its hull of competing phases."]}}